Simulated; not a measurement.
{"formula": "Y4N2S3", "space_group": "C2/m", "property": "effective masses", "method": {"name": "r²SCAN without spin–orbit coupling or phonons, as the bare bands' conductivity masses, averaged over each edge's carriers at 300 K", "program": "The DFT code and BoltzTraP2 26.3.1", "known_error": "In our tests against HSE06 with spin–orbit coupling, r²SCAN's mean masses were 8% off for the electrons of 12 semiconductors and 13% off for the holes of nine, which were mostly too light."}, "notes": ["A carrier's mass is the harmonic mean over directions.", "The distance to the next band is the least at one k-point, among the states within 0.1 eV of the edge.", "Coordinates of k are in the reciprocal axes of the conventional cell.", "The remaining notes are on the crystal's structure and ground state.", "The gap in r²SCAN is typically 20 to 30% too narrow, by our tests."], "caution": "The crystal's structure or ground state is in some doubt; see the notes after the results.", "structure": {"cell": {"a": 12.925, "b": 3.832, "c": 9.854, "beta": 128.43}, "sites": [["Y", "4i", 0.2401, 0, 0.3518], ["Y", "4i", 0.437, 0, 0.1461], ["N", "4i", 0.3566, 0, 0.6388], ["S", "2a", 0, 0, 0], ["S", "4i", 0.1734, 0, 0.7833]], "relaxed_in": "r²SCAN", "starting_structure": "a calculated one from the Materials Project"}, "values": {"electron_mass_mₑ": 1.1, "electron_masses_by_direction_mₑ": {"along b": 0.47, "at 6° from a": 2.2, "at 6° from the normal to the ab plane": 8.1}, "electron_density_of_states_mass_mₑ": 2.2, "effective_density_of_conduction_states_at_300_K_per_cm3": 7.9e+19, "conduction_bottom_at": "zone-boundary point k = (1, 0, 0)", "distance_to_the_next_conduction_band_eV": 1.07, "hole_mass_mₑ": 0.79, "hole_masses_by_direction_mₑ": {"at 10° from the normal to the ab plane": 0.37, "along b": 1.2, "at 10° from a": 3.8}, "hole_density_of_states_mass_mₑ": 1.1, "effective_density_of_valence_states_at_300_K_per_cm3": 2.9e+19, "valence_top_at": "zone-boundary point k = (1, 0, −0.5)", "distance_to_the_next_valence_band_eV": 0.65}, "ground_state": {"method": "r²SCAN", "program": "dft", "energy_above_hull_meV_per_atom": 0, "magnetic_order": "none"}, "notes_on_the_results": {"notes": ["The remaining notes are on the crystal's structure and ground state.", "Learned potentials relaxed some other structures of this formula and put them higher, and DFT didn't calculate them, so one may still be lower."]}, "run_times": {"this_property": ["r²SCAN single point with band energies (9 atoms, 48 k-points, bands at 85 k-points): 12 s on 4 vCPUs (AMD EPYC).", "r²SCAN single point with band energies, 4 runs (9 atoms, 48 k-points): from 6 s (bands at 281 k-points) to 8 s (bands at 262 k-points) on 16 vCPUs (AMD EPYC), summing to 28 s.", "BoltzTraP2, band interpolation and Boltzmann transport (9 atoms, 2 bands, 592 irreducible k-points): 6 s on 4 vCPUs (AMD EPYC).", "Together these used 8.7 vCPU-minutes."]}}